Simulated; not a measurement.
{"formula": "Ca4InN", "space_group": "Cmcm", "property": "magnetic moments under pressure", "method": {"name": "r²SCAN+rVV10, from cells of slightly less and more volume with the shape and atoms relaxed, at 0 K", "program": "dft", "known_error": "In our tests of r²SCAN on three strongly magnetic metals, the net moment's fall with pressure was within 12% of the measured one in two of them, but three times too small in YFe₂, and in 29 crystals whose d ln m/d ln V was 1 or more, another meta-GGA found no magnetic order in half, and typically differed by a factor of two in the rest."}, "notes": ["Its molecules, chains or layers are only weakly bound to one another, so the modulus, and any slope per GPa, is rough.", "The remaining notes are on the crystal's structure and ground state.", "r²SCAN+rVV10 can give a metal moments that are too large, or that the real one lacks, and can choose the wrong order."], "caution": "Some of these results are doubtful; see the notes after them.", "values": {"log_moment_slope_with_log_volume": 0.48, "hydrostatic_bulk_modulus_GPa": 37.2}, "structure": {"cell": {"a": 5.056, "b": 17.8, "c": 7.012}, "sites": [["Ca", "4a", 0, 0, 0], ["Ca", "4c", 0, 0.4146, 0.25], ["Ca", "8f", 0, 0.1826, 0.5111], ["In", "4c", 0, 0.6186, 0.25], ["N", "4c", 0, 0.9061, 0.25]], "relaxed_in": "r²SCAN+rVV10", "starting_structure": "a calculated one from the Alexandria database"}, "ground_state": {"method": "r²SCAN+rVV10", "program": "dft", "energy_above_hull_meV_per_atom": 13, "magnetic_order": "ferromagnetic", "kind_of_order_is_decided_in_this_method": false}, "notes_on_the_results": {"notes": ["With 2% less and more volume (steps of 0.02 in ln V), and the shape and atoms relaxed, in the same magnetic order, the pressure changes by +0.78 and −0.71 GPa, which is a bulk modulus of 37.2 GPa. Each 1% of volume changes a by 0.23%, b by 0.49% and c by 0.28%.", "The integral of the spin density's size, which is 0.13 μB per atom, changes by −1.13% when squeezed and by +0.80% when stretched, so d ln m/d ln V is 0.48. The net moment changes by +0.006 and −0.003 μB per formula unit.", "In this method a strain lowers the structure's energy, so it is mechanically unstable, and these results are for it with its symmetry kept.", "The remaining notes are on the crystal's structure and ground state.", "The magnetic order is undecided, since no order with opposed spins was tried."]}, "run_times": {"this_property": ["r²SCAN+rVV10 relaxation in a fixed cell, 6 runs (12 atoms, 320 k-points, spin-polarised): from 53 s (2 steps) to 85 s (4 steps) on 16 vCPUs (AMD EPYC), summing to 7.2 min."]}}